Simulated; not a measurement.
{"formula": "NH4WCl6", "space_group": "C2/c", "property": "Bader charges", "method": {"name": "r²SCAN+U+rVV10 (U = 3 eV on W), with Bader's analysis of the density", "program": "our DFT code", "known_error": "In our tests on over 100 crystals, our DFT code's and VASP's mean charges of an element differed by 0.01 e in the median, and by about 0.3 e at most, in perchlorates, where our DFT code's match a calculation with all the electrons."}, "notes": ["A Bader charge is not an oxidation state: in a salt it's usually smaller, and in an alloy it also counts how the atoms share the space.", "Our own script averages the atoms' charges, and gives any maximum of the density on a bond between two like atoms of a non-metal or metalloid to those atoms.", "The values leave out spin–orbit coupling.", "The remaining notes are on the crystal's structure and ground state.", "The magnetic orders were compared without spin–orbit coupling, which is strong on W, and can change which is lowest.", "r²SCAN+U+rVV10 can choose the wrong magnetic order, or give one to a crystal that really has none.", "A U can give moments to a compound with one d electron that really has none, as it does the metal SrVO₃, and VO₂, whose ions really pair."], "caution": "The crystal's structure or ground state is in some doubt; see the notes after the results.", "structure": {"cell": {"a": 11.638, "b": 6.186, "c": 11.819, "beta": 100.68}, "sites": [["N", "4e", 0, 0.1052, 0.25], ["H", "8f", 0.0309, -0.0101, 0.8199], ["H", "8f", 0.0669, 0.2002, 0.2315], ["W", "4c", 0.25, 0.25, 0], ["Cl", "8f", 0.0795, 0.3985, 0.8963], ["Cl", "8f", 0.147, 0.0618, 0.5336], ["Cl", "8f", 0.2099, 0.4081, 0.17]], "relaxed_in": "r²SCAN+U+rVV10 (U = 3 eV on W)", "starting_structure": "a measured one from the Crystallography Open Database"}, "values": {"mean_charges_e": {"N": -1.13, "H": 0.49, "W": 2.38, "Cl": -0.54}, "mean_basin_volumes_Å3": {"N": 15.6, "H": 2.9, "W": 11.6, "Cl": 28.4}}, "ground_state": {"method": "r²SCAN+U+rVV10", "program": "our DFT code", "energy_above_hull_meV_per_atom": 0, "magnetic_order": "antiferromagnetic", "kind_of_order_is_decided_in_this_method": false}, "notes_on_the_results": {"notes": ["The remaining notes are on the crystal's structure and ground state.", "The magnetic order is undecided, since the lowest states are too close to rank with confidence.", "The gap depends on the order: in r²SCAN+U+rVV10 and on the same k-points, another state, with a net moment of 1.0 μB per formula unit, has a gap that is 0.14 eV narrower.", "The gap in r²SCAN+U+rVV10 may be too narrow, but a U on Mo or W can also open a gap in a crystal that is really a metal."]}, "run_times": {"this_property": ["Our DFT code, r²SCAN+U+rVV10 single point with Bader charges (24 atoms, 98 k-points, spin-polarised): 62 s on 16 vCPUs (AMD EPYC)."]}}